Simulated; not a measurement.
{"formula": "CoS", "space_group": "C2/m", "property": "electric field gradients and quadrupole couplings", "method": {"name": "r²SCAN+rVV10", "program": "dft", "known_error": "In our tests on 74 crystals, none a known magnet or with a U, 83 quadrupole couplings lay typically 10% from the measured ones, but small ones can be far off, and in four salts with nearly degenerate d orbitals Fe's Mössbauer splittings were mostly 1.6 to 3 times too large."}, "notes": ["The gradients are for atoms at rest. Vzz is the tensor's principal value of largest size. A coupling is the size of eQVzz/h, for the isotope's tabulated quadrupole moment Q (Stone, IAEA, INDC(NDS)-0833, 2021).", "The gradients are those of the magnetic state, whose order, uneven filling of the orbitals or slight distortion can give a site a gradient or an asymmetry that the structure's symmetry forbids. Where it makes a site's atoms differ, the largest is given. An NQR line leaves out the hyperfine field of that order, which would split it.", "The remaining notes are on the crystal's structure and ground state.", "Without a U, r²SCAN+rVV10 can turn an insulating sulfide or selenide with moments into a metal, as r²SCAN did GaV₄S₈ in our tests, though most such metals had no gap in HSE06 either.", "r²SCAN+rVV10 can give a metal moments that are too large, or that the real one lacks, and can choose the wrong order."], "caution": "Some of these results are doubtful; see the notes after them.", "structure": {"cell": {"a": 6.372, "b": 3.527, "c": 6.287, "beta": 110.2}, "sites": [["Co", "4i", 0.1185, 0, 0.3716], ["S", "4i", 0.246, 0, 0.7457]], "relaxed_in": "r²SCAN+rVV10", "starting_structure": "a calculated one from the Alexandria database"}, "values": {"sites": {"Co": {"Vzz_1e21_V_per_m2": -2.45, "asymmetry": 0.76, "Vzz_axis": "towards a neighbouring S", "isotope": "59Co", "quadrupole_coupling_size_MHz": 24.9, "highest_NQR_line_MHz": 5.01}, "S": {"Vzz_1e21_V_per_m2": 0.78, "asymmetry": 0.18, "isotope": "33S", "quadrupole_coupling_size_MHz": 1.31, "highest_NQR_line_MHz": 0.66}}}, "ground_state": {"method": "r²SCAN+rVV10", "program": "dft", "energy_above_hull_meV_per_atom": 145, "magnetic_order": "antiferromagnetic"}, "notes_on_the_results": {"notes": ["By Löwdin's projections, Co's d orbitals hold 7.79 electrons, and dxy + dx²−y² − (dxz + dyz)/2 − dz² is −0.05, with z along the axis of Vzz. These counts move charge from anions to cations, so they compare only between sites with like neighbours, and to about 0.03 electron. A positive imbalance makes Vzz more positive, but uneven p orbitals, which aren't counted, often outweigh it.", "At S, a coarser mesh of k-points may change the gradient by up to a quarter, or by 0.04 × 10²¹ V/m² where it is small.", "The remaining notes are on the crystal's structure and ground state.", "The crystal's relaxation began in space group R-3m with 4 atoms in the primitive cell, and didn't keep that symmetry.", "The crystal lies 145 meV per atom above another structure of this formula, one from our own calculations in space group F-43m."]}, "run_times": {"this_property": ["r²SCAN+rVV10 single point with electric field gradients, 2 runs (8 atoms, spin-polarised): 29 s (1,536 k-points) and 2.0 min (3,430 k-points) on 16 vCPUs.", "r²SCAN+rVV10 single point (8 atoms, 768 k-points, spin-polarised): 50 s on 16 vCPUs (Intel Xeon).", "Together these used 54 vCPU-minutes."]}}